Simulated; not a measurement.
{"defect": "interstitial O", "stack": "monoclinic ZrO₂(010) between TiN(001) electrodes with 5.5 more O per nm²", "series": ["Interstitial O, in a stack of monoclinic ZrO₂(010) between TiN(001) electrodes with 5.5 more O per nm², by its depth", "Interstitials in the middle of the oxide, in a stack of monoclinic ZrO₂(010) between TiN(001) electrodes with 5.5 more O per nm², by the element", "Interstitial O in the middle of the oxide, for monoclinic ZrO₂ between electrodes, by the electrode"], "model": "The clean cell has 300 atoms and an area of 108 Å², with sides of 10.7 and 10.8 Å. It repeats the electrode and the oxide with no vacuum, so it's a shorted capacitor with two interfaces, whose outer planes of metal are 22.0 Å apart. The electrode is 5 atomic planes of rock-salt TiN(001). It's strained by +3.3% and −2.3% in the plane, to fit the oxide, which has r²SCAN's lattice. The oxide has 6 O atoms beyond its formula for each interface. From interface 1 to 2, its planes of 8 cations have 14, 16, 16, 16, 16, 16, 16 and 14 O atoms before, between and after them. The learned potential PET-MAD annealed its faces from 2200 K, with springs that kept the electrode whole and the layers from mixing. r²SCAN took the lowest of 3 such stacks, tried 14 local disturbances on it (none of the last round lowered it by over 0.06 eV), and relaxed its atoms and period. It is one model, and a real interface has many structures.", "method": "Plane-wave PAW DFT, with waves that fade out about a cutoff of 510 eV and end at 561, a shifted 2×2×1 k-mesh and 0.2 eV of Gaussian smearing, extrapolated to none. The meta-GGA r²SCAN and the screened hybrid HSE06 each relaxed all the atoms, and the meta-GGA LAK is a single point on r²SCAN's structures. Each functional's last run had a search for lower electronic states, and a free spin unless a note says otherwise. A hybrid gives the oxide the widest gap of these, and is the least suited to the metal. The learned potential PET-MAD relaxed 28 starts at this site. r²SCAN relaxed 3 of the resulting forms, and then the lowest with its ions moved as for a higher and a lower charge. HSE06 began from r²SCAN's lowest, from any near rival of another charge, and with those moves if a level lay near the Fermi level. Before r²SCAN's lowest form was chosen, another learned potential relaxed 64 distortions of the best so far, and r²SCAN relaxed 3 of the new forms that it gave. The lattice is the clean stack's. Every formation energy includes r²SCAN's step to a 4×4×1 mesh, which is −0.07 eV. The oxide's band edges are its bulk's in the same functional, lined up by the potential at its inner atoms. The cell is neutral, so any charge on the defect comes from the electrodes, whose Fermi level sets it. Every value is for this cell's 9.2 × 10¹³ defects per cm², with no correction to a lone defect. Inside the oxide that density favours smaller charges, lowers a positive defect's levels and raises a negative one's. No value has vibrations or temperature.", "known_errors": "Against 10 measured barriers for electrons, in stacks with stoichiometric interfaces, HSE06 was 1.34 eV off on average (42% of their size), mostly too low. That failed our check, as it did no better between like cases than predicting no change. Against 8 measured barriers for electrons, in stacks with oxidised interfaces, HSE06 was 0.80 eV off on average (25% of their size), mostly too low. That failed our check, as it did no better between like cases than predicting no change. A defect's shift of the barrier had the measured sign in 9 of 9 cases in HSE06, as a median over sites, though 7 of those medians were under 0.1 eV. No formation energy or size of a shift was checked. Where this model's barriers differ from a real gate's, a defect inside the oxide can take another charge there, and its energy differs by about its charge times that. In r²SCAN, doubling the cell's area (at one k-point) lowered the formation energies of charged defects inside the oxide by 0.07 to 0.21 eV in HfO₂ (four cases, averaging 3.5% of their mean size) and by 0.4 to 0.5 eV in SiO₂ (three, 23%). It moved two in amorphous Al₂O₃ by −0.1 and +0.7 eV, the second of which had rebuilt the small cell's glass, and two at an interface by up to 0.06 eV. A harder search, from other random starts, agreed within 0.02 eV in 22 of 23 sampled cases, and lowered one O vacancy in a glass by 1.4 eV (23%). Both used only PET-MAD. Further starts from another learned potential lowered 5 of 50 cases by over 0.1 eV, by a median of 0.4 eV (19%) and up to 4.8, and the method says whether this case had those. No search annealed, so a lower form can still be missed, above all in a glass.", "notes": ["By a continuum model that is good to about a factor of two, with a charge of −2 its periodic copies raise the formation energy by roughly 0.3 eV, against a lone defect's between the same electrodes.", "Only places within 3 to 4 Å of one void were tried."], "conventions": "A formation energy exchanges atoms with O₂ molecules. Edges and peaks count from the Fermi level, and the near atoms' places from the defect, with z rising through the oxide from interface 1 to 2. The barrier runs from the Fermi level to the oxide's conduction edge, and HSE06's is for its own relaxed stack. The bands' shift fades towards a far electrode because the two are shorted. A peak is one in the density of Kohn–Sham states on the oxide's atoms near the defect, between −5 and +2.8 eV, and isn't a charge transition level. An orbital of both spins that lay wholly on those atoms would count as two states. The defect's charge state counts from the clean site, and is inferred from the count of electrons, the spin and the electrode's gain of Bader electrons, where those agree. Other charge states are given if they were found within 0.7 eV in r²SCAN, or 0.35 in HSE06. The electrode's gain is a tenth to four fifths of the charge, since the oxide's polarisation offsets part of it, and its outer layer can take part.", "formation_energy_eV": {"HSE06": -0.35, "LAK": -0.53, "r²SCAN": -0.51}, "inferred_charge_state": {"HSE06": "−2", "LAK": "−2", "r²SCAN": "−2"}, "electron_barrier_of_the_clean_interface_eV": {"HSE06": 1.65, "LAK": 1.42, "r²SCAN": 1.39}, "agreement_of_the_functionals": {"formation_energy": "the same sign in all, with a spread of 0.18 eV, or 39% of its mean size"}, "relaxed_structure": {"HSE06": {"bonds_angstrom": {"O301": {"Zr205": 2.02, "Zr182": 2.06, "Zr201": 2.17}}, "new_bonds_between_host_atoms_angstrom": {"Zr177–O197": 2.07, "O185–Zr206": 2.62}, "broken_bonds_angstrom": {"O197–Zr205": 3.54}, "largest_move_of_a_host_atom_angstrom": {"within 5 Å": 1.92, "beyond": 0.17}, "near_atoms_angstrom": {"O301": [0.0, 0.0, 0.0], "Zr205": [0.16, -1.85, 0.8], "Zr182": [-0.45, 0.83, -1.83], "Zr201": [2.0, 0.81, 0.21], "O197": [1.62, 0.12, -1.75], "O209": [1.9, -0.82, 1.48], "O186": [-2.24, -0.13, -1.23], "O222": [-0.7, -0.86, 2.38], "O191": [0.82, 2.41, -0.78], "O217": [0.63, 1.87, 1.9], "O193": [-1.05, -2.75, -0.75], "O196": [-1.82, 2.34, -0.78], "O174": [-0.68, -0.81, -3.07], "O189": [1.6, -2.72, -0.78], "O214": [-2.01, 1.85, 1.8], "Zr202": [-3.17, 0.95, 0.23], "Zr208": [-0.57, 3.22, 0.71]}}, "r²SCAN": {"bonds_angstrom": {"O301": {"Zr205": 2.03, "Zr182": 2.06, "Zr201": 2.18}}, "new_bonds_between_host_atoms_angstrom": {"Zr177–O197": 2.08, "O185–Zr206": 2.56}, "broken_bonds_angstrom": {"O197–Zr205": 3.56}, "largest_move_of_a_host_atom_angstrom": {"within 5 Å": 1.95, "beyond": 0.2}}}, "other_minima_without_the_electronic_search": {"r²SCAN": [{"eV_higher": 1.86, "bonded_to": "three Zr and one O"}]}, "electrons": {"HSE06": {"oxide_edges_nearest_the_defect_in_the_clean_stack_eV": {"valence": -3.52, "conduction": 1.69}, "those_edges_as_the_layer_of_defects_shifts_them_eV": {"valence": -2.96, "conduction": 2.25}, "peaks_that_it_adds_in_that_gap": [{"eV": -2.69, "state": "filled", "states_on_the_near_atoms": 2.3, "mostly_on": ["O197", "O301"]}], "bader_electrons_gained_by_the_electrode": -0.73, "bader_charges": {"O301": -1.31, "Zr205": 2.72, "Zr182": 2.73, "Zr201": 2.71}, "their_changes_from_the_clean_stack": {"Zr205": -0.01, "Zr182": -0.01, "Zr201": -0.02}, "spin_on_the_near_atoms_muB": 0.0, "shift_of_the_oxide's_bands_eV_by_distance_from_that_interface": {"4 Å": 0.29, "7 Å": 0.5, "11 Å": 0.54, "15 Å": 0.36, "18 Å": 0.16}}, "LAK": {"oxide_edges_nearest_the_defect_in_the_clean_stack_eV": {"valence": -2.8, "conduction": 1.48}, "those_edges_as_the_layer_of_defects_shifts_them_eV": {"valence": -2.24, "conduction": 2.05}, "peaks_that_it_adds_in_that_gap": [{"eV": -1.96, "state": "filled", "states_on_the_near_atoms": 2.2, "mostly_on": ["O197", "O301"]}], "bader_electrons_gained_by_the_electrode": -0.71, "bader_charges": {"O301": -1.31, "Zr205": 2.71, "Zr182": 2.72, "Zr201": 2.7}, "their_changes_from_the_clean_stack": {"Zr205": -0.01, "Zr182": 0.0, "Zr201": -0.02}, "spin_on_the_near_atoms_muB": 0.0, "shift_of_the_oxide's_bands_eV_by_distance_from_that_interface": {"4 Å": 0.3, "7 Å": 0.5, "11 Å": 0.54, "15 Å": 0.38, "18 Å": 0.19}}, "r²SCAN": {"oxide_edges_nearest_the_defect_in_the_clean_stack_eV": {"valence": -2.7, "conduction": 1.45}, "those_edges_as_the_layer_of_defects_shifts_them_eV": {"valence": -2.13, "conduction": 2.02}, "peaks_that_it_adds_in_that_gap": [{"eV": -1.85, "state": "filled", "states_on_the_near_atoms": 2.2, "mostly_on": ["O197", "O301"]}], "bader_electrons_gained_by_the_electrode": -0.69, "bader_charges": {"O301": -1.29, "Zr205": 2.67, "Zr182": 2.68, "Zr201": 2.67}, "their_changes_from_the_clean_stack": {"Zr205": -0.01, "Zr182": 0.0, "Zr201": -0.02}, "spin_on_the_near_atoms_muB": 0.0, "shift_of_the_oxide's_bands_eV_by_distance_from_that_interface": {"4 Å": 0.3, "7 Å": 0.5, "11 Å": 0.54, "15 Å": 0.38, "18 Å": 0.19}}}, "run_times": ["search of the defect's forms with the learned potential PET-MAD (301 atoms): 328 s on 16 vCPUs (Intel Xeon).", "relaxation with r²SCAN (300 atoms): 106 s on 16 vCPUs (AMD EPYC).", "single point with r²SCAN, 2 runs (300 atoms): 220 to 576 s each on 32 vCPUs (AMD EPYC).", "relaxation with r²SCAN, 5 runs (301 atoms): 280 to 2,131 s each on 32 vCPUs (AMD EPYC, AMD EPYC 9755, Intel Xeon).", "relaxations with a learned potential, and not DFT (301 atoms): 14 s on one shared H100.", "relaxation with r²SCAN, 3 runs (301 atoms): 23 to 48 s each on one H100.", "single point with r²SCAN, 2 runs (301 atoms): 17 to 45 s each on one H100.", "single point with HSE06 (300 atoms): 459 s on one H200.", "relaxation with HSE06 (300 atoms): 44 s on one H200.", "single point with HSE06, 2 runs (300 to 301 atoms): 235 to 241 s each on one H100.", "relaxation with HSE06 (301 atoms): 70 s on one H100.", "single point with LAK (300 atoms): 577 s on 32 vCPUs (AMD EPYC).", "single point with LAK (301 atoms): 49 s on one H100."]}